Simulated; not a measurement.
{"material": "amorphous Zr₀.₆Si₀.₄O₁.₇₁N₀.₁₉ on 4H-SiC", "family": "amorphous insulators on GaN and silicon carbide", "design": {"channel": "4H-SiC", "host": "Zr", "guest": "Si", "share": 0.4, "nitrogen": 0.1}, "what": "one cell of amorphous Zr₀.₆Si₀.₄O₁.₇₁N₀.₁₉", "formula": "Zr21N6O61Si14", "method": "Quenched from the melt with the learned potential PET-MAD, which also gave the vibrations, and relaxed with its cell in r²SCAN (our DFT code). The gap with vibrations is from one snapshot, so its difference from the gap at rest is noisy. A gap is at Γ. It passes over one filled level for every 20 anions, and up to as many empty ones that are spread over fewer than ten atoms. The optical permittivity is from r²SCAN in VASP.", "check_against_measurements": {"summary": "Barriers for holes were compared with 18 photoemission values from three groups, mostly of simple oxides on GaN. A change of insulator within one group's values was 0.63 eV off, against 1.03 eV for predicting no change, but among the metal oxides alone it was hardly better than predicting no change. Barriers for electrons failed the same check (1.6 eV off, no better than no change), and oxynitrides, the interface's own dipole and the other properties are unchecked.", "properties": {"barrier for holes": {"bar": "missed, with an error in a change of 0.63 eV, where 0.5 was allowed and predicting no change gives 1.03", "least_change_taken_as_resolved": "0.65 eV"}}, "failed": {"barrier for electrons": "an error in a change of 1.63 eV, against a bar of 0.50 and 1.60 for predicting no change"}}, "known_limit": "Against 12 measured cases on GaN and SiC, ten of this method's conduction edges were within about 0.8 eV, as often high as low. MgO's was about 3 eV too low, and that of an oxide of Al and Ti 1.5 eV too high. So a change in the barrier for electrons between insulators was no better than predicting none.", "caveats": ["By our own rule, a cell is partly crystallised if its cations' strongest Bragg peak is over half a perfect crystal's. Glassy ones have 0.15 to 0.4 of it, and some lie between.", "The hybrid's gaps of these glasses can miss those of real films by about 2 eV either way. Silica's is 9.9 eV against a measured 8.9 (Afanas'ev and Stesmans, 2000), and MgO's barriers on GaN are 2.3 eV for holes and 0.1 for electrons, against a measured 1.2 and 2.8 (Supardan and colleagues, 2019)."], "quench_ps": 13.8, "partly_crystallised": false, "density_g_cm3": 3.795, "optical_permittivity_zz": 3.486, "gap_ev": {"r2scan": 4.377, "hse06": 5.425, "dielectric_dependent_pbe0": 6.533, "dielectric_dependent_pbe0_with_vibrations": 6.16}, "cations": {"Si": {"anions_around": 4.0, "median_bond_angstrom": 1.636}, "Zr": {"anions_around": 6.048, "median_bond_angstrom": 2.122}}, "largest_force_left_ev_angstrom": 0.061, "structure_from_learned_potential": {"lattice_angstrom": [[11.42, 0.0, 0.0], [0.0, 11.42, 0.0], [0.0, 0.0, 11.42]], "sites_fractional": [["O", 0.1964, 0.6741, 0.2146], ["Si", 0.4861, 0.298, 0.3535], ["Zr", 0.6052, 0.7723, 0.4156], ["Si", 0.6021, 0.7518, 0.1138], ["O", 0.9015, 0.0179, 0.4459], ["O", 0.276, 0.6712, 0.6646], ["O", 0.1252, 0.7921, 0.0182], ["Si", 0.7933, 0.8845, 0.2181], ["Si", 0.7697, 0.1098, 0.8785], ["Zr", 0.2717, 0.5001, 0.2654], ["O", 0.0685, 0.7502, 0.5301], ["O", 0.5898, 0.2518, 0.2597], ["Zr", 0.9603, 0.3322, 0.8688], ["Zr", 0.3024, 0.7128, 0.0762], ["O", 0.0724, 0.8559, 0.2812], ["O", 0.7146, 0.5644, 0.7244], ["O", 0.6568, 0.6299, 0.0758], ["O", 0.1215, 0.4502, 0.3463], ["Zr", 0.9368, 0.3622, 0.5605], ["O", 0.2512, 0.6228, 0.9291], ["Zr", 0.8844, 0.716, 0.4893], ["Si", 0.7607, 0.993, 0.4464], ["O", 0.9577, 0.5497, 0.5575], ["O", 0.5358, 0.632, 0.8479], ["N", 0.7168, 0.9752, 0.3035], ["O", 0.386, 0.3827, 0.3083], ["O", 0.536, 0.8645, 0.769], ["Zr", 0.0053, 0.7304, 0.1846], ["O", 0.2682, 0.9115, 0.4595], ["Zr", 0.6286, 0.4856, 0.5712], ["N", 0.3075, 0.8992, 0.0833], ["O", 0.1731, 0.4015, 0.6196], ["Zr", 0.5572, 0.0724, 0.293], ["N", 0.7215, 0.8691, 0.5225], ["O", 0.9062, 0.501, 0.9216], ["O", 0.4675, 0.5494, 0.5756], ["O", 0.9674, 0.5344, 0.1696], ["Si", 0.9459, 0.1392, 0.3791], ["O", 0.117, 0.0344, 0.009], ["O", 0.5512, 0.749, 0.2451], ["N", 0.4573, 0.7715, 0.5236], ["O", 0.5616, 0.4119, 0.7427], ["Zr", 0.9008, 0.5974, 0.7511], ["O", 0.3746, 0.558, 0.1146], ["O", 0.6995, 0.623, 0.4721], ["O", 0.7655, 0.3658, 0.5324], ["Si", 0.997, 0.502, 0.3049], ["O", 0.4295, 0.9931, 0.61], ["O", 0.9759, 0.7667, 0.8461], ["Si", 0.5703, 0.7711, 0.8683], ["O", 0.9093, 0.9172, 0.1369], ["N", 0.505, 0.806, 0.0062], ["Zr", 0.3732, 0.0685, 0.7645], ["O", 0.8599, 0.0307, 0.9585], ["O", 0.225, 0.9007, 0.8481], ["O", 0.0222, 0.1154, 0.2628], ["O", 0.4429, 0.1718, 0.3957], ["O", 0.8339, 0.7719, 0.2969], ["O", 0.9015, 0.4253, 0.3727], ["Si", 0.1949, 0.9202, 0.9904], ["O", 0.7083, 0.851, 0.1061], ["O", 0.5082, 0.0161, 0.1401], ["O", 0.7374, 0.0192, 0.7727], ["O", 0.0402, 0.2526, 0.7219], ["O", 0.2697, 0.2031, 0.7322], ["Zr", 0.7999, 0.53, 0.0643], ["Zr", 0.152, 0.7295, 0.8251], ["Zr", 0.5642, 0.2797, 0.8767], ["Zr", 0.8534, 0.8413, 0.9527], ["O", 0.0009, 0.2223, 0.4769], ["O", 0.2058, 0.4077, 0.1229], ["Si", 0.4397, 0.9472, 0.0384], ["Zr", 0.1426, 0.571, 0.5707], ["O", 0.5228, 0.1526, 0.7505], ["Si", 0.402, 0.9081, 0.4977], ["O", 0.417, 0.0332, 0.9281], ["Si", 0.3732, 0.6528, 0.5549], ["O", 0.6582, 0.1545, 0.9546], ["O", 0.6659, 0.443, 0.9322], ["Si", 0.1716, 0.3061, 0.7276], ["O", 0.8235, 0.1955, 0.3281], ["O", 0.6722, 0.0869, 0.5092], ["Zr", 0.1737, 0.781, 0.3942], ["N", 0.2738, 0.6195, 0.4429], ["O", 0.9646, 0.25, 0.0266], ["O", 0.7139, 0.7754, 0.8791], ["O", 0.0817, 0.5945, 0.7426], ["O", 0.574, 0.3795, 0.4331], ["O", 0.42, 0.3295, 0.952], ["Zr", 0.7392, 0.3432, 0.3383], ["O", 0.1674, 0.3733, 0.8579], ["O", 0.8607, 0.7333, 0.6516], ["O", 0.4943, 0.9394, 0.3942], ["Zr", 0.2885, 0.4411, 0.9846], ["Zr", 0.9826, 0.0965, 0.0954], ["Si", 0.62, 0.5191, 0.8211], ["O", 0.752, 0.4246, 0.1888], ["O", 0.8237, 0.2288, 0.8275], ["O", 0.8825, 0.7029, 0.0554], ["O", 0.8997, 0.4212, 0.7223], ["O", 0.0043, 0.6402, 0.3512], ["Zr", 0.6241, 0.9784, 0.652]]}, "structure_after_r2scan": {"lattice_angstrom": [[11.46, 0.411, 0.548], [0.411, 11.571, -0.065], [0.548, -0.065, 11.156]], "sites_fractional": [["O", 0.1957, 0.6888, 0.2176], ["Si", 0.5057, 0.3101, 0.3467], ["Zr", 0.6178, 0.7764, 0.4122], ["Si", 0.6034, 0.7642, 0.1158], ["O", 0.8984, 0.0162, 0.4418], ["O", 0.268, 0.6777, 0.6592], ["O", 0.1254, 0.8015, 0.02], ["Si", 0.7817, 0.892, 0.211], ["Si", 0.7503, 0.0879, 0.8887], ["Zr", 0.2882, 0.5133, 0.2615], ["O", 0.0672, 0.7348, 0.5242], ["O", 0.615, 0.244, 0.2552], ["Zr", 0.8846, 0.3174, 0.8775], ["Zr", 0.3073, 0.7222, 0.0652], ["O", 0.0409, 0.847, 0.314], ["O", 0.7145, 0.5521, 0.7157], ["O", 0.668, 0.6394, 0.0853], ["O", 0.128, 0.4837, 0.3638], ["Zr", 0.9548, 0.3619, 0.5359], ["O", 0.2614, 0.635, 0.9217], ["Zr", 0.8756, 0.7272, 0.5005], ["Si", 0.7592, 0.9952, 0.4508], ["O", 0.9596, 0.5454, 0.556], ["O", 0.5438, 0.6136, 0.8685], ["N", 0.7136, 0.9922, 0.307], ["O", 0.4102, 0.3972, 0.2956], ["O", 0.5504, 0.8318, 0.7633], ["Zr", 0.0053, 0.7427, 0.1847], ["O", 0.2682, 0.9093, 0.4628], ["Zr", 0.6335, 0.4888, 0.5626], ["N", 0.292, 0.9048, 0.0884], ["O", 0.1349, 0.3866, 0.6209], ["Zr", 0.5468, 0.0758, 0.2928], ["N", 0.7295, 0.8665, 0.5192], ["O", 0.8859, 0.4972, 0.9155], ["O", 0.4653, 0.5464, 0.5708], ["O", 0.9941, 0.5454, 0.1582], ["Si", 0.9627, 0.1209, 0.3693], ["O", 0.1009, 0.044, 0.0061], ["O", 0.5468, 0.7685, 0.2522], ["N", 0.4578, 0.7665, 0.5167], ["O", 0.5649, 0.4075, 0.7309], ["Zr", 0.8948, 0.5721, 0.7419], ["O", 0.3854, 0.5708, 0.1084], ["O", 0.7061, 0.6315, 0.4769], ["O", 0.7785, 0.3713, 0.5084], ["Si", 0.0059, 0.5094, 0.2993], ["O", 0.4108, 0.9727, 0.6327], ["O", 0.9983, 0.8231, 0.8323], ["Si", 0.5829, 0.7498, 0.8717], ["O", 0.9085, 0.9191, 0.1418], ["N", 0.5047, 0.8064, 0.0105], ["Zr", 0.346, 0.0632, 0.7795], ["O", 0.8506, 0.0305, 0.9665], ["O", 0.2359, 0.9102, 0.8474], ["O", 0.0539, 0.0852, 0.2548], ["O", 0.4487, 0.1959, 0.4], ["O", 0.8038, 0.7716, 0.2811], ["O", 0.9321, 0.4038, 0.3465], ["Si", 0.1859, 0.9285, 0.9936], ["O", 0.7021, 0.8658, 0.0988], ["O", 0.4852, 0.011, 0.1522], ["O", 0.7302, 0.9761, 0.8033], ["O", 0.0479, 0.2729, 0.816], ["O", 0.2569, 0.202, 0.7304], ["Zr", 0.8264, 0.5584, 0.0794], ["Zr", 0.1561, 0.7365, 0.8142], ["Zr", 0.5678, 0.2603, 0.8566], ["Zr", 0.849, 0.8482, 0.9301], ["O", 0.0025, 0.2038, 0.4719], ["O", 0.2195, 0.4274, 0.1265], ["Si", 0.4264, 0.9487, 0.0462], ["Zr", 0.1413, 0.57, 0.5646], ["O", 0.5188, 0.1241, 0.7492], ["Si", 0.3978, 0.9034, 0.5068], ["O", 0.409, 0.0351, 0.9363], ["Si", 0.3751, 0.6537, 0.5456], ["O", 0.6332, 0.1408, 0.9671], ["O", 0.6784, 0.4046, 0.9105], ["Si", 0.1661, 0.319, 0.7478], ["O", 0.8583, 0.1831, 0.2909], ["O", 0.6764, 0.0845, 0.5395], ["Zr", 0.1786, 0.7879, 0.3907], ["N", 0.2829, 0.624, 0.4363], ["O", 0.9047, 0.2481, 0.0392], ["O", 0.7243, 0.7461, 0.8821], ["O", 0.0709, 0.6054, 0.7466], ["O", 0.59, 0.3858, 0.4215], ["O", 0.4319, 0.3304, 0.9484], ["Zr", 0.7611, 0.3357, 0.323], ["O", 0.2213, 0.408, 0.8353], ["O", 0.8585, 0.7254, 0.6713], ["O", 0.5001, 0.9525, 0.4147], ["Zr", 0.3038, 0.4556, 0.9744], ["Zr", 0.9577, 0.1001, 0.1093], ["Si", 0.6251, 0.4972, 0.8191], ["O", 0.7652, 0.4496, 0.2], ["O", 0.7836, 0.1979, 0.8065], ["O", 0.9003, 0.7161, 0.0415], ["O", 0.8909, 0.3944, 0.7066], ["O", 0.9642, 0.6408, 0.347], ["Zr", 0.6152, 0.9726, 0.6733]]}, "run_times": ["r²SCAN and HSE06 on the channel's crystal in our DFT code (8 atoms): 8 s on 16 vCPUs (Intel Xeon).", "melt, quench and vibrations of the glass with PET-MAD, 6 runs (102 atoms): 2,587 to 2,703 s each on 4 vCPUs (AMD EPYC).", "r²SCAN relaxation of the glass in our DFT code, 6 runs (102 atoms): 166 to 780 s each on 16 vCPUs (AMD EPYC, Intel Xeon).", "levels of the glass in our DFT code, once with HSE06 and twice with dielectric-dependent PBE0, 6 runs (102 atoms): 200 to 334 s each on 16 vCPUs (AMD EPYC, Intel Xeon).", "melt and quench of the insulator on the channel with PET-MAD, 10 runs (281 atoms): 1,147 to 3,173 s each on 16 vCPUs (AMD EPYC).", "r²SCAN relaxation of the stack in our DFT code, 10 runs (377 atoms): 172 to 759 s each on 16 vCPUs (AMD EPYC, Intel Xeon)."]}